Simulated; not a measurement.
{"formula": "SbClF8", "space_group": "P-1", "property": "refractive index and optical absorption", "method": {"name": "r²SCAN+rVV10 by independent particles, moved to HSE06's gap, without excitons, local fields, phonons or spin–orbit coupling", "program": "dft", "known_error": "In our tests on three crystals of molecules or rare-gas atoms the refractive index was 6 to 9% too high, partly because their relaxed cells are denser than the measured ones."}, "notes": ["If p, d or f levels of Sb form a band edge, spin–orbit coupling mixes them, which can brighten a weak or forbidden transition, though not one that parity forbids, and can shrink the spread between polarisations.", "The onsets rest on HSE06's gap, which is too narrow in such crystals, and leave out excitons, which lower a real edge and so take back much of that error, or reverse it. In our two tests, that gap lay 0.3 and 0.4 eV above the measured edge of absorption.", "The remaining notes are on the crystal's structure and ground state.", "In a crystal of molecules, the gap in r²SCAN+rVV10 was typically 35 to 45% narrower than by G₀W₀ in our tests."], "caution": "Some of these results are doubtful; see the notes after them.", "values": {"refractive_index_at_long_wavelengths": 1.53, "electronic_permittivity": 2.35, "refractive_index_at_589_nm": 1.55, "refractive_index_at_589_nm_by_polarisation": {"at 30° from b": 1.43, "at 32° from a": 1.58, "at 8° from c": 1.63}, "birefringence_at_long_wavelengths": 0.184, "birefringence_at_589_nm": 0.196, "abbe_number": 51, "onset_of_direct_absorption_at_1_per_μm_eV": 5.79, "onset_above_band_gap_eV": 0.37, "onset_of_direct_absorption_at_10_per_μm_eV": 6.37, "direct_absorption_at_589_nm_per_μm": 0, "efficiency_of_an_ideal_solar_cell_0.5_μm_thick_by_direct_absorption_percent": 0.0}, "structure": {"cell": {"a": 4.982, "b": 5.501, "c": 10.274, "alpha": 91.58, "beta": 95.82, "gamma": 92.94}, "sites": [["Sb", "1a", 0, 0, 0], ["Sb", "1b", 0, 0, 0.5], ["Cl", "2i", 0.427, 0.3983, 0.2526], ["F", "2i", 0.1122, 0.7263, 0.4114], ["F", "2i", 0.1238, 0.2108, 0.3679], ["F", "2i", 0.1808, 0.841, 0.1394], ["F", "2i", 0.178, 0.3092, 0.0632], ["F", "2i", 0.2801, 0.9433, 0.8957], ["F", "2i", 0.3361, 0.0369, 0.6017], ["F", "2i", 0.3722, 0.4646, 0.8346], ["F", "2i", 0.398, 0.5399, 0.612]], "relaxed_in": "r²SCAN+rVV10", "starting_structure": "a calculated one from the Materials Project"}, "ground_state": {"method": "r²SCAN+rVV10", "program": "dft", "energy_above_hull_meV_per_atom": 0, "magnetic_order": "none"}, "notes_on_the_results": {"notes": ["Every transition is moved up by 1.58 eV, which makes the least direct gap 5.43 eV, as in HSE06. That is also its band gap.", "The transition across r²SCAN+rVV10's least direct gap, at Γ, is forbidden or nearly so: its Kane energy 2|p|²/m is under 0.01 eV. The first transition at that point whose mean Kane energy is 1 eV or more lies 2.21 eV higher.", "Direct absorption that is under 1 per μm, but can still matter in a thick piece, begins at the least direct gap of 5.43 eV.", "Some polarisation reaches 1 per μm at 5.70 eV, but from 5.86 to 6.06 eV none does, and only at 6.15 eV do they all. The first polarisation lies at 38° from c and the last at 26° from b, 88° apart. In between, the strongest absorption falls back to 0.21 per μm, at 5.92 eV.", "Up to 12 eV, the mean ε₂, smoothed by 0.1 eV, has 5 peaks, of which the lowest in energy and the most prominent are 1.0 at 6.7 eV, 2.3 at 7.4 eV, 2.1 at 8.0 eV and 2.2 at 9.5 eV.", "A weaker band lies below the main absorption, and the onset at 1 per μm may be either's."]}, "run_times": {"this_property": ["HSE06 single point with band energies (20 atoms, 24 k-points, bands at 6 k-points): 22 s on 16 vCPUs (AMD EPYC).", "r²SCAN+rVV10 single point with independent-particle optics (20 atoms, 60 k-points, 30-point k-mesh for the optics, 139 bands, k·p interpolation between the k-points): 26 s on 16 vCPUs (AMD EPYC).", "r²SCAN+rVV10 single point with independent-particle optics (20 atoms, 60 k-points, 1 k-point for the optics, 35 empty bands): 16 s on 16 vCPUs (AMD EPYC).", "Together these used 17 vCPU-minutes."]}}